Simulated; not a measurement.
{"material": "amorphous SiO₂/largely crystalline HfO₂ with an oxide layer of 50% Dy and 50% Sr", "family": "dipole layers between amorphous silica and largely crystalline hafnia", "design": {"dopant": "Dy", "codopant": "Sr", "share": 50}, "added_cations_1e14_per_cm2": {"Dy": 3.63, "Sr": 3.63}, "method": "Learned potentials made this structure. NEP89 quenched the two films, and PET-MAD relaxed them, and then, with every mass set to 25 u, melted the middle of the stack at 5000 K, held it at 3200 K for 4.5 ps, cooled it to 1400 K in 9 ps and then to 100 K, and relaxed it. r²SCAN in our DFT code at 500 eV (PAW, Γ point, dipole correction) then relaxed it for up to 12 steps, towards 0.12 eV/Å. Atoms tagged 0 stayed where the potentials put them, and those tagged 2 moved as one body. The undoped stacks' and crystalline oxides' values were calculated beforehand in our DFT code, with the same PAW files. A threshold shift is the vacuum step of a blank, which is the same stack with a layer of HfO₂, less this stack's. The learned potential is poor for open 4f shells, so it melted Y in place of Dy, and only the DFT relaxation tells the two apart. There Dy is trivalent, with its 4f electrons held in the core, so their levels are left out of the gap.", "check_against_measurements": "This method missed its check: for six elements, differences between mean shifts were 0.32 V off, where 0.25 was allowed and predicting no change gives 0.44. That supports a large change's direction, and not its size. The other quantities are unchecked. Measured with Dy alone, in other stacks: about −0.25 V from a 1 nm cap, of which an unknown share reached the interface (Van Elshocht et al., Journal of Vacuum Science and Technology B 27, 209, 2009). Measured with Sr alone, in other stacks: the most negative of five caps of unknown dose (Kirsch et al., Applied Physics Letters, 2008), whose shifts were 0.25 to 0.6 V in size (Sivasubramani et al., VLSI Symposium 2007).", "limits": "There is no silicon channel, gate metal or fixed charge, and the layer was put at the interface by hand. The potentials have no explicit long-range electrostatics. PET-MAD's energies favour large dipoles more than r²SCAN's do, so it probably exaggerates differences between layers. The slab's free faces can set its gap. The melt's height is fixed by an assumed volume for each oxide, which the added thickness mostly repeats.", "note": "This is one small glass. Its step scatters from glass to glass by 0.6 to 1.2 V, depending on the layer, so only the mean of many is a prediction. A state's shares are as our DFT code divides it among the atoms, and another division would give other shares.", "caution": "Some of these results are doubtful; see the notes after them.", "zero_of_the_shifts": "The blank only adds HfO₂ to HfO₂, which should shift nothing, yet its vacuum step lies 0.26 ± 0.05 V from that of the stack with no layer, for an unknown cause. So the zero of these shifts is unsure by about that much, and those from the blank were mostly more negative than the measured ones.", "threshold_shift_of_all_cells_V": {"mean": -0.905, "standard_error": 0.085, "cells": 127, "mean_from_the_stack_with_no_layer": -0.65}, "r2SCAN": {"vacuum_step_hafnia_less_silica_eV": -0.531, "slab_gap_eV": 4.309, "highest_filled_state_shares": {"O": 0.93, "Si": 0.0, "Hf": 0.04, "Dy": 0.01, "Sr": 0.02}, "lowest_empty_state_shares": {"O": 0.66, "Si": 0.13, "Hf": 0.02, "Dy": 0.14, "Sr": 0.05}, "threshold_shift_V": -1.413, "largest_force_left_eV_per_angstrom": 0.078, "dopants": {"Dy": {"effective_coordination_number": 5.76, "oxygen_bond_angstrom": 2.289, "share_of_its_oxygens_on_Si": 0.63, "share_of_its_oxygens_on_Hf": 0.53}, "Sr": {"effective_coordination_number": 5.72, "oxygen_bond_angstrom": 2.557, "share_of_its_oxygens_on_Si": 0.56, "share_of_its_oxygens_on_Hf": 0.52}}, "Si_O_Si_bridges": 39, "oxygens_on_one_Si": 18, "O_O_bonds": 0}, "structure_from_the_learned_potentials": {"cell_angstrom": [10.5, 10.5, 29.0], "elements": "O O O O O Si Si O Si Si Si Si O O O O O O Si O O O Si O Si Si O Si Si O O O O O O Si O O O O Si O O O O Si Si Si O O O Si Si Si O O O O O O O Si O O O Si O O Si Si O O Hf Hf O Hf Hf O Hf O O O O O Hf O O O O Hf O O Hf Hf Hf Hf Hf O Hf O O Hf Hf O O O O O O O O Hf O O Hf O Hf O O O O O Hf O O Hf O O O O O Hf O O O O Hf O Hf O O O Hf O Dy Sr O Dy O O O Sr O Dy Dy O O O O O Sr Sr", "tags": "111000101010110100111100010011000101110011101011010100111101110001110000212121122211121111122121111122212111222222222221211111122122211121121222111111111111111111", "positions_angstrom": [[7.574, 0.342, 10.031], [1.056, 7.923, 9.324], [1.383, 0.254, 11.739], [3.056, 2.138, 5.19], [9.836, 2.84, 7.483], [6.588, 8.017, 8.439], [9.68, 6.189, 12.506], [6.633, 6.939, 7.235], [2.673, 8.2, 9.258], [5.746, 5.693, 6.747], [6.548, 3.663, 10.869], [9.728, 3.36, 5.928], [9.857, 9.702, 10.187], [3.878, 3.812, 14.089], [7.892, 8.933, 8.285], [1.052, 1.097, 14.201], [4.562, 0.267, 6.357], [6.863, 2.815, 7.423], [7.727, 6.542, 10.482], [1.945, 2.828, 12.567], [5.78, 3.748, 12.261], [6.94, 5.153, 10.395], [1.737, 2.535, 6.023], [1.404, 1.349, 7.1], [3.181, 6.99, 6.603], [0.1, 6.649, 9.609], [0.522, 5.616, 8.432], [4.098, 9.515, 7.224], [0.952, 0.146, 15.513], [5.945, 8.825, 13.248], [2.936, 9.624, 8.375], [5.341, 8.984, 8.113], [10.031, 4.957, 6.053], [9.408, 1.06, 11.868], [1.696, 6.51, 6.202], [0.068, 0.524, 10.857], [3.309, 8.239, 10.726], [1.412, 4.261, 14.848], [3.284, 7.019, 8.237], [5.412, 4.876, 8.108], [5.336, 6.922, 15.439], [0.449, 1.56, 9.648], [3.549, 0.73, 13.037], [1.871, 3.975, 6.792], [7.922, 2.84, 10.846], [6.883, 3.196, 5.828], [2.359, 4.091, 13.54], [2.029, 1.24, 12.913], [3.531, 8.483, 6.101], [9.553, 4.709, 13.075], [0.426, 2.668, 5.068], [6.551, 9.367, 14.623], [5.512, 3.273, 8.223], [0.095, 1.511, 8.055], [8.963, 6.72, 9.446], [6.547, 7.591, 10.009], [0.234, 6.366, 11.23], [2.561, 5.457, 12.684], [6.562, 4.777, 5.698], [6.711, 1.072, 12.396], [0.322, 6.262, 16.569], [8.68, 10.055, 9.095], [9.449, 0.382, 7.957], [4.343, 6.039, 6.023], [8.344, 2.953, 5.22], [7.887, 1.307, 11.356], [5.542, 2.932, 9.789], [8.166, 9.499, 14.85], [0.892, 5.282, 6.893], [4.426, 1.811, 5.981], [4.299, 2.592, 7.404], [5.72, 2.302, 5.133], [7.453, 1.757, 23.502], [9.531, 5.511, 18.233], [2.2, 0.614, 23.922], [0.285, 8.009, 19.803], [3.953, 1.764, 23.502], [7.833, 9.473, 18.059], [0.349, 2.951, 19.775], [2.197, 5.867, 23.93], [0.45, 3.017, 21.923], [9.2, 8.307, 23.871], [6.024, 7.152, 19.429], [0.738, 6.256, 19.153], [4.094, 2.725, 19.815], [5.705, 0.613, 23.925], [3.634, 6.332, 19.165], [5.992, 8.342, 15.829], [5.69, 9.492, 20.262], [7.499, 2.908, 19.617], [9.215, 4.302, 20.177], [0.448, 5.542, 22.115], [3.948, 7.017, 23.499], [2.182, 10.286, 18.318], [9.201, 9.675, 22.393], [5.354, 5.399, 18.734], [7.461, 8.493, 19.753], [5.749, 4.239, 20.335], [7.068, 4.639, 16.047], [8.887, 7.105, 19.346], [9.198, 5.865, 23.932], [0.45, 1.76, 23.503], [5.702, 9.678, 22.397], [5.915, 1.778, 19.656], [5.7, 5.869, 23.929], [2.151, 9.069, 20.164], [7.328, 4.478, 18.131], [2.204, 3.7, 20.195], [7.453, 0.292, 22.104], [5.7, 3.055, 23.877], [9.201, 3.052, 23.885], [2.2, 9.681, 22.393], [2.197, 8.308, 23.865], [0.449, 8.268, 21.912], [7.451, 7.014, 23.502], [0.449, 0.295, 22.107], [9.2, 4.424, 22.41], [7.46, 3.015, 21.923], [5.696, 8.31, 23.871], [3.796, 9.048, 18.06], [3.951, 8.269, 21.913], [0.89, 9.108, 15.022], [10.11, 5.057, 15.047], [0.138, 3.84, 18.0], [0.286, 9.106, 18.087], [9.355, 0.341, 18.49], [8.481, 6.129, 16.345], [7.455, 8.264, 21.915], [3.949, 5.541, 22.116], [7.923, 1.647, 17.713], [3.954, 0.295, 22.109], [5.7, 4.429, 22.407], [2.202, 3.055, 23.877], [9.077, 1.721, 19.986], [6.364, 2.924, 15.402], [3.451, 1.083, 19.016], [0.448, 7.016, 23.499], [4.248, 3.789, 18.163], [4.124, 8.151, 19.762], [9.199, 0.608, 23.923], [9.263, 9.527, 20.273], [7.452, 5.541, 22.116], [2.197, 4.428, 22.406], [3.952, 3.017, 21.92], [8.131, 1.45, 15.558], [2.26, 5.107, 17.501], [8.832, 3.627, 15.567], [9.625, 8.233, 15.968], [5.36, 5.934, 16.751], [8.253, 6.808, 11.971], [6.321, 5.916, 14.523], [2.019, 7.863, 13.18], [10.196, 6.961, 13.859], [5.212, 2.043, 13.79], [4.744, 5.568, 12.984], [10.034, 0.458, 16.334], [3.964, 6.961, 14.604], [2.231, 0.412, 16.438], [0.745, 1.138, 18.937], [6.07, 0.368, 15.135], [5.138, 9.789, 11.321], [5.595, 0.24, 17.747]]}, "structure_after_r2SCAN": {"cell_angstrom": [10.5, 10.5, 29.0], "elements": "O O O O O Si Si O Si Si Si Si O O O O O O Si O O O Si O Si Si O Si Si O O O O O O Si O O O O Si O O O O Si Si Si O O O Si Si Si O O O O O O O Si O O O Si O O Si Si O O Hf Hf O Hf Hf O Hf O O O O O Hf O O O O Hf O O Hf Hf Hf Hf Hf O Hf O O Hf Hf O O O O O O O O Hf O O Hf O Hf O O O O O Hf O O Hf O O O O O Hf O O O O Hf O Hf O O O Hf O Dy Sr O Dy O O O Sr O Dy Dy O O O O O Sr Sr", "tags": "111000101010110100111100010011000101110011101011010100111101110001110000212121122211121111122121111122212111222222222221211111122122211121121222111111111111111111", "positions_angstrom": [[7.638, 0.265, 10.075], [1.075, 7.925, 9.298], [1.535, 0.136, 11.601], [3.056, 2.138, 5.19], [9.836, 2.84, 7.483], [6.588, 8.017, 8.439], [9.751, 6.103, 12.446], [6.633, 6.939, 7.235], [2.688, 8.202, 9.257], [5.746, 5.693, 6.747], [6.67, 3.562, 10.846], [9.728, 3.36, 5.928], [9.929, 9.662, 10.139], [4.07, 3.654, 14.0], [7.892, 8.933, 8.285], [1.289, 0.902, 14.085], [4.562, 0.267, 6.357], [6.863, 2.815, 7.423], [7.765, 6.511, 10.48], [2.177, 2.643, 12.411], [5.957, 3.533, 12.259], [6.977, 5.108, 10.455], [1.737, 2.535, 6.023], [1.404, 1.349, 7.1], [3.181, 6.99, 6.603], [0.123, 6.654, 9.594], [0.522, 5.616, 8.432], [4.098, 9.515, 7.224], [1.21, -0.101, 15.365], [6.154, 8.612, 13.13], [2.936, 9.624, 8.375], [5.341, 8.984, 8.113], [10.031, 4.957, 6.053], [9.558, 0.998, 11.86], [1.696, 6.51, 6.202], [0.181, 0.459, 10.814], [3.356, 8.211, 10.703], [1.589, 4.057, 14.639], [3.284, 7.019, 8.237], [5.412, 4.876, 8.108], [5.603, 6.651, 15.333], [0.494, 1.541, 9.627], [3.749, 0.538, 12.914], [1.871, 3.975, 6.792], [8.037, 2.739, 10.765], [6.883, 3.196, 5.828], [2.579, 3.908, 13.379], [2.237, 1.062, 12.783], [3.531, 8.483, 6.101], [9.588, 4.597, 12.927], [0.426, 2.668, 5.068], [6.792, 9.125, 14.504], [5.512, 3.273, 8.223], [0.095, 1.511, 8.055], [8.982, 6.717, 9.429], [6.564, 7.536, 9.993], [0.306, 6.308, 11.18], [2.79, 5.268, 12.519], [6.562, 4.777, 5.698], [6.916, 0.964, 12.457], [0.593, 5.981, 16.411], [8.721, 10.022, 9.094], [9.449, 0.382, 7.957], [4.343, 6.039, 6.023], [8.344, 2.953, 5.22], [8.03, 1.236, 11.371], [5.608, 2.902, 9.775], [8.408, 9.281, 14.697], [0.892, 5.282, 6.893], [4.426, 1.811, 5.981], [4.299, 2.592, 7.404], [5.72, 2.302, 5.133], [7.83, 1.359, 23.308], [9.883, 5.157, 18.073], [2.578, 0.216, 23.727], [0.658, 7.656, 19.613], [4.33, 1.366, 23.307], [8.262, 9.062, 17.831], [0.723, 2.593, 19.58], [2.575, 5.469, 23.735], [0.827, 2.619, 21.729], [9.578, 7.909, 23.676], [6.387, 6.799, 19.212], [1.102, 5.906, 18.961], [4.442, 2.36, 19.62], [6.082, 0.215, 23.73], [3.971, 5.978, 19.011], [6.294, 8.058, 15.698], [6.072, 9.127, 20.053], [7.851, 2.548, 19.427], [9.58, 3.941, 19.974], [0.825, 5.144, 21.92], [4.325, 6.619, 23.305], [2.543, 9.923, 18.118], [9.578, 9.277, 22.198], [5.679, 5.043, 18.582], [7.833, 8.119, 19.558], [6.109, 3.869, 20.145], [7.341, 4.367, 15.902], [9.261, 6.739, 19.187], [9.575, 5.467, 23.738], [0.827, 1.362, 23.308], [6.079, 9.28, 22.202], [6.27, 1.423, 19.503], [6.077, 5.471, 23.734], [2.521, 8.713, 19.966], [7.656, 4.149, 17.951], [2.571, 3.334, 20.016], [7.83, -0.106, 21.91], [6.077, 2.657, 23.682], [9.578, 2.654, 23.69], [2.577, 9.283, 22.199], [2.574, 7.91, 23.671], [0.827, 7.87, 21.718], [7.828, 6.616, 23.307], [0.827, -0.103, 21.912], [9.577, 4.026, 22.215], [7.837, 2.617, 21.729], [6.074, 7.912, 23.677], [4.146, 8.678, 17.858], [4.328, 7.871, 21.719], [1.09, 8.874, 14.868], [10.293, 4.845, 14.879], [0.511, 3.497, 17.81], [0.651, 8.767, 17.897], [9.719, 0.008, 18.328], [8.757, 5.848, 16.174], [7.832, 7.866, 21.72], [4.326, 5.143, 21.922], [8.234, 1.299, 17.575], [4.331, -0.103, 21.914], [6.078, 4.031, 22.212], [2.579, 2.657, 23.682], [9.444, 1.376, 19.81], [6.617, 2.638, 15.353], [3.82, 0.723, 18.796], [0.826, 6.618, 23.304], [4.58, 3.439, 17.972], [4.489, 7.793, 19.57], [9.576, 0.21, 23.728], [9.63, 9.168, 20.079], [7.829, 5.143, 21.921], [2.575, 4.03, 22.211], [4.329, 2.619, 21.725], [8.384, 1.173, 15.415], [2.601, 4.8, 17.257], [9.085, 3.346, 15.384], [9.839, 7.994, 15.903], [5.634, 5.638, 16.616], [8.339, 6.79, 11.947], [6.557, 5.652, 14.382], [2.214, 7.643, 13.111], [10.354, 6.792, 13.79], [5.385, 1.847, 13.802], [4.963, 5.393, 12.863], [10.316, 0.202, 16.207], [4.211, 6.711, 14.527], [2.524, 0.112, 16.254], [1.113, 0.78, 18.76], [6.286, 0.099, 15.057], [5.252, 9.698, 11.32], [5.958, -0.124, 17.63]]}, "notes_on_the_results": {"known_limit": "Where our DFT code holds a lanthanide's 4f shell in the core, it uses pslibrary's PAW files with an added f projector. That projector was set by agreement with VASP, so a repeat in VASP isn't wholly independent. "}, "run_times": ["melt and quench of 2 cells with the learned potential PET-MAD, 64 runs (162 atoms): 2,756 to 5,917 s each on 4 vCPUs (AMD EPYC, Intel Xeon).", "r²SCAN relaxation in our DFT code, 128 runs (162 atoms): 117 to 657 s each on 16 vCPUs (AMD EPYC, Intel Xeon).", "HSE06 single point in our DFT code, 3 runs (162 atoms): 577 to 1,061 s each on 16 vCPUs (AMD EPYC, Intel Xeon)."]}